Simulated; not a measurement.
{"formula": "Cd(HF)(AsF6)2", "space_group": "P2_1/c", "property": "point defect", "of": {"defect": "interstitial H"}, "method": {"name": "r²SCAN supercell at one k-point, searched from several starting structures in PBEsol, corrected for its size, and set against HSE06's band edges", "program": "VASP 6.6.1, with our DFT code for the band edges and the permittivity, and pydefect 0.10.1 for the correction", "known_error": "Hydrogen's levels were 0.07 eV from measured ones on average in eight semiconductors, though in wide gaps it came out deep where a shallow state is also seen; formation energies were 0.5 eV off for Schottky and Frenkel pairs, nearly all in halides, and a like calculation of neutral oxygen vacancies was 0.8 eV off."}, "notes": ["Charges from +1 to −1 were calculated, in a supercell of 68 atoms whose images lie 9.3 Å apart. There, at one mean-value k-point, away from Γ, VASP relaxed eleven defect structures with PBEsol, and then, with r²SCAN, the best at each charge that the defect held. A relaxation stops, often at its first step in the second functional, once it is predicted to gain under 4 meV more in the first or 8 meV in the second, and that gain is counted. One that runs out of steps may have up to 50 meV left. The size correction (after Kumagai and Oba) uses a static permittivity taken as 4.4 to 8.2 by axis. In our DFT code's perturbation theory with r²SCAN a polar vibration is too near zero in frequency to fix the permittivity, and that vibration is taken as real and very soft.", "Only its likeliest places were calculated, so a lower one may have been missed. Only the nearest neighbours are listed, so longer bonds may be left out. HSE06 often makes so wide a gap too narrow, by a few tenths of an eV or, in the widest, by over 2 eV, so levels may lie further from one edge or both than is given, and one just inside the true gap may be missed. The edges' error also passes into the formation energies of charged states, and of those with a shallow or localised carrier.", "The remaining notes are on the crystal's structure and ground state.", "The gap of a halide in r²SCAN is typically 25 to 35% too narrow, by our tests."], "caution": "Some of these results are doubtful; see the notes after them.", "structure": {"cell": {"a": 9.411, "b": 9.345, "c": 10.562, "beta": 104.02}, "sites": [["Cd", "4e", 0.2571, 0.1718, 0.0111], ["As", "4e", 0.0036, 0.6252, 0.2986], ["As", "4e", 0.4919, 0.6667, 0.6766], ["H", "4e", 0.1876, 0.036, 0.5941], ["F", "4e", 0.0476, 0.2249, 0.0756], ["F", "4e", 0.0487, 0.5252, 0.176], ["F", "4e", 0.1054, 0.2588, 0.8166], ["F", "4e", 0.1063, 0.5118, 0.4203], ["F", "4e", 0.1485, 0.0214, 0.2054], ["F", "4e", 0.1502, 0.7341, 0.3126], ["F", "4e", 0.2402, 0.0773, 0.5381], ["F", "4e", 0.3452, 0.723, 0.1569], ["F", "4e", 0.3497, 0.0654, 0.8178], ["F", "4e", 0.3896, 0.5407, 0.5676], ["F", "4e", 0.3954, 0.2069, 0.2201], ["F", "4e", 0.4582, 0.5799, 0.807], ["F", "4e", 0.4621, 0.253, 0.9587]], "relaxed_in": "r²SCAN", "starting_structure": "a measured one from the Crystallography Open Database"}, "values": {"host_band_gap_eV": 6.99, "stable_charges": [1, -1], "transition_levels": [{"charges": "+1/-1", "above_valence_band_eV": 4.78, "below_conduction_band_eV": 2.21}], "formation_energy_with_fermi_level_at_valence_band_top_eV": {"+1": -3.6, "0": 1.47, "-1": 5.96}, "formation_energy_with_fermi_level_in_mid_gap_eV": -0.11, "growth_for_these_energies": {"favours_the_defect": "most", "chemical_potentials_from_elements_at_0_K_eV": {"H": -0.96}, "in_equilibrium_with": ["solid HF from our own calculations", "solid AsF₃ from the Materials Project", "solid Cd(HF₂)₂ from OQMD"]}, "opposite_growth": {"chemical_potentials_from_elements_at_0_K_eV": {"H": -2.32}, "in_equilibrium_with": ["F₂ gas at 1000 K and 1 bar", "solid Cd(AsF₆)₂ (structure by analogy)"], "adds_to_formation_energy_eV": 1.35}, "capture_of_a_carrier": {"charge_before": -1, "captures": "hole", "zero_phonon_line_eV": 4.49, "relaxation_energy_eV": 1.9, "mean_phonon_energy_meV": 73, "huang_rhys_factor": null, "classical_barrier_to_nonradiative_capture_eV": 0.88, "emission_peak_if_radiative_eV": 2.58, "emission_width_at_300_K_eV": 0.93}}, "ground_state": {"method": "r²SCAN", "program": "our DFT code", "energy_above_hull_meV_per_atom": 0, "magnetic_order": "none"}, "notes_on_the_results": {"notes": ["Aligned by the mean electrostatic potential, HSE06's valence-band top lies 1.16 eV below r²SCAN's, and its conduction-band bottom 0.47 eV above r²SCAN's, whose gap is 5.35 eV with the supercell's settings. Unless it is said below, a deep level stays put while those edges move, so its depth changes by that edge's shift.", "The level (+1/−1) takes more than one electron at once (negative U), and there the charge 0 lies 0.29 eV higher.", "At a charge of +1, it has 2 F at 1.14 to 1.18 Å. At a charge of −1, it has 1 F at 0.95 Å, and one F atom has moved 1.4 Å towards it.", "From H₂ gas at 1000 K and 1 bar, whatever else that would form, H⁺ costs −3.85 eV with the Fermi level at the valence-band top.", "At a charge of −1 the defect can capture a hole from the valence-band top, which frees 4.49 eV. The atoms then move, by 5.8 amu^½ Å in mass-weighted distance, and give 1.90 eV to phonons, so the emission peaks at 2.58 eV. Of that relaxation, 0.51 eV is the correction for the cell's size, mostly for the ions' polarisation beyond it. The motion and its forces are only those within the cell. By the forces that set off that motion, the phonons' mean energy is 73 meV, and so the Huang–Rhys factor is 26. That makes the band 0.88 eV wide at half its height in the cold, and 0.93 eV at 300 K. The two states' parabolas cross 0.88 eV up, which is the classical barrier to capture without light. Any error in HSE06's gap passes into these energies. This capture is at the level (0/−1), 4.49 eV above the valence-band top and 2.50 eV below the conduction-band bottom. That isn't among the levels above, since the state at a charge of 0 misses being stable by 0.29 eV where it comes nearest. In that state, with one unpaired electron and 54% of the atoms' spin on one As and one F, it has 1 F at 0.96 Å, and one F atom has moved 1.0 Å towards it. Stiff modes rule the phonons' mean energy, and far softer ones the atoms' motion, so that Huang–Rhys factor can't be trusted. The hole is taken from its band's edge, though by this method it first traps itself in this crystal, by 2.25 eV, which would lower the zero-phonon line by as much. In our tests in GaN, this method's emission peaks were 0.15 to 0.9 eV too low.", "At a charge of +1 at least one starting structure didn't settle, or rearranged the whole cell, and is left out.", "F₂ and H₂ are taken as no richer than at 1000 K and 1 bar, and all else is at 0 K. Steam and hydrogen's other gaseous compounds are counted only as solids at 0 K, so in a crystal that hydrogen reduces easily the true formation energy is higher. With the Fermi level less than 3.60 eV above the valence-band top, or less than 1.03 eV below the conduction-band bottom, its energy is below zero, so it would form until it had pushed the Fermi level back."]}, "run_times": {"this_property": ["Our DFT code, r²SCAN single point (68 atoms, 12 k-points): 10 s on 16 vCPUs (AMD EPYC).", "Our DFT code, HSE06 single point with band energies (68 atoms, 6 k-points, bands at 1 k-point): 4.4 min on 32 vCPUs (Intel Xeon).", "Our DFT code, r²SCAN single point with band energies (68 atoms, 3×3×3 k-mesh, bands at 4 k-points): 13 s on 16 vCPUs (AMD EPYC).", "Our DFT code, r²SCAN DFPT Γ-point phonons, permittivity and Born charges with their ground state (68 atoms, 12 k-points, further k-points of its own for the field's response): 5.4 min on 16 vCPUs (AMD EPYC).", "pydefect, finite-size charge corrections, 13 runs: 2 to 5 s each on 4 vCPUs (AMD EPYC), summing to 50 s.", "Its runs, timed or not, include those on the perfect crystal, and any on an element, but not those behind its hull of competing phases."]}}